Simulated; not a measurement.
{"formula": "Dy2ZnS4", "space_group": "Pnma", "property": "point defect", "of": {"defect": "Sm on Dy's site", "site": ["Dy", "4c", 0.2336, 0.25, 0.4939]}, "method": {"name": "HSE06 supercell at one k-point, with the atoms held where r²SCAN left them after a search in PBEsol, and corrected for its size, with the 4f electrons of Sm held in the core, as many as Sm³⁺ has", "program": "VASP 6.6.1, with our DFT code for the band gap and the permittivities, and pydefect 0.10.1 for the correction", "known_error": "This sort of defect wasn't checked systematically, but donors' levels deeper than 0.1 eV were 0.3 eV from measured ones on average, and anion vacancies' 0.5 eV; any level at which the 4f shell of Sm gains or loses an electron is missing, and so is any charge that needs one."}, "notes": ["The 4f electrons of Sm are held in the core, so any band edge, level or trapping that they would bring is left out.", "An electron that might trap itself beside it wasn't sought. Only the nearest neighbours are listed, so longer bonds may be left out.", "The remaining notes are on the crystal's structure and ground state.", "Dy is calculated as trivalent, with its 4f electrons held in the core, so their moment and levels are left out. Its PAW file is pslibrary's, regenerated with an added f projector that was set by agreement with VASP.", "The gap in r²SCAN is usually too narrow, but the 4f levels that are left out, above all Pr's and Tb's, can really lie inside a wide gap, and make the real one narrower still."], "caution": "Some of these results are doubtful; see the notes after them.", "structure": {"cell": {"a": 13.49, "b": 7.879, "c": 6.301}, "sites": [["Dy", "4a", 0, 0, 0], ["Dy", "4c", 0.2336, 0.25, 0.4939], ["Zn", "4c", 0.4081, 0.25, 0.911], ["S", "4c", 0.069, 0.25, 0.7419], ["S", "4c", 0.4098, 0.25, 0.2731], ["S", "8d", 0.1681, 0.5154, 0.2454]], "relaxed_in": "r²SCAN", "starting_structure": "a calculated one from the Materials Project"}, "values": {"host_band_gap_eV": 3.32, "stable_charges": [0], "transition_levels": []}, "ground_state": {"method": "r²SCAN", "program": "our DFT code", "energy_above_hull_meV_per_atom": 19, "magnetic_order_without_4f_moments": "none"}, "notes_on_the_results": {"notes": ["Charges from +4 to −2 were calculated, in a supercell of 56 atoms whose images lie 10.1 Å apart. There, at one mean-value k-point, away from Γ, VASP relaxed 23 defect structures with PBEsol, and then, with r²SCAN, the best at each charge that the defect held. A relaxation stops, often at its first step in the second functional, once it is predicted to gain under 4 meV more in the first or 8 meV in the second, and that gain is counted. One that runs out of steps may have up to 50 meV left. The size correction (after Kumagai and Oba) uses a static permittivity of 12.2 to 14.8 by axis. Of two sites it is on the one that is lowest at a charge of 0, by 0.11 eV in PBEsol. Its other charges were started only there, and on another site its levels may differ.", "VASP then ran HSE06 on two of the defect's structures and on the perfect cell, with the atoms held. Those are the states that were stable in r²SCAN or might become so, and the hybrid hasn't tested any other charge. The valence-band top is the perfect cell's highest level, moved by r²SCAN's step from its k-point to the true top, and the gap of 3.3 eV is HSE06's by our DFT code. The 4f electrons of Dy are held in the core, so any band edge, level or trapping that they would bring is left out.", "The defect is neutral at every Fermi level, with no level found in the gap. No positive state was found to be stable in the gap (though the crossing (+2/0) lies only 0.02 eV inside the valence band). No negative state was found to be stable in the gap.", "Counting from the valence-band top, the study from r²SCAN's energies, in the same gap, has no level in the gap.", "At a charge of 0, it has 6 S at 2.75 to 2.83 Å, where Dy had 6 S at 2.71 to 2.77 Å.", "HSE06 often makes so wide a gap too narrow, by a few tenths of an eV or, in the widest, by over 2 eV, so levels may lie further from one edge or both than is given, and one just inside the true gap may be missed.", "The remaining notes are on the crystal's structure and ground state.", "Learned potentials relaxed some other structures of this formula and put them higher, and DFT didn't calculate them, so one may still be lower."]}, "run_times": {"this_property": ["Our DFT code, r²SCAN single point (28 atoms, 18 k-points): 33 s on 4 vCPUs (Intel Xeon).", "Our DFT code, HSE06 single point (28 atoms, 18 k-points): 2.7 min on 32 vCPUs (Intel Xeon).", "Our DFT code, r²SCAN single point with band energies (28 atoms, 32 k-points, bands at 4 k-points): 10 s on 16 vCPUs (AMD EPYC).", "Our DFT code, r²SCAN DFPT Γ-point phonons, permittivity and Born charges with their ground state (28 atoms, 24 k-points, 192-point k-mesh for the field's response in a reduced basis): 13 min on 16 vCPUs (AMD EPYC).", "pydefect, finite-size charge corrections, 26 runs: 2 to 5 s each on 4 vCPUs, summing to 84 s.", "Its runs, timed or not, include those on the perfect crystal, and the semilocal search for the defect's structures."]}}